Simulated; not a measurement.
{"material": "amorphous Be₀.₅Lu₀.₅O₁.₀₇N₀.₁₂ on GaN", "family": "amorphous insulators on GaN and silicon carbide", "design": {"channel": "GaN", "host": "Lu", "guest": "Be", "share": 0.5, "nitrogen": 0.1}, "what": "one periodic stack of amorphous Be₀.₅Lu₀.₅O₁.₀₇N₀.₁₂ and GaN(0001), with two interfaces", "formula": "Be28Ga120Lu28H18N128O67", "method": "Quenched from the melt with the learned potential PET-MAD, and partly relaxed in r²SCAN with the channel's inner planes held. The barriers use this stack's line-up, HSE06 edges for the channel, and dielectric-dependent PBE0 edges for the vibrating glass. The channel is two mirrored halves, whose backs are capped with hydrogen and face each other across a gap.", "check_against_measurements": {"summary": "Barriers for holes were compared with 18 photoemission values from three groups, mostly of simple oxides on GaN. A change of insulator within one group's values was 0.63 eV off, against 1.03 eV for predicting no change, but among the metal oxides alone it was hardly better than predicting no change. Barriers for electrons failed the same check (1.6 eV off, no better than no change), and oxynitrides, the interface's own dipole and the other properties are unchecked.", "properties": {"barrier for holes": {"bar": "missed, with an error in a change of 0.63 eV, where 0.5 was allowed and predicting no change gives 1.03", "least_change_taken_as_resolved": "0.65 eV"}}, "failed": {"barrier for electrons": "an error in a change of 1.63 eV, against a bar of 0.50 and 1.60 for predicting no change"}}, "known_limit": "Against 12 measured cases on GaN and SiC, ten of this method's conduction edges were within about 0.8 eV, as often high as low. MgO's was about 3 eV too low, and that of an oxide of Al and Ti 1.5 eV too high. So a change in the barrier for electrons between insulators was no better than predicting none.", "caveats": ["By our own rule, a cell is partly crystallised if its cations' strongest Bragg peak is over half a perfect crystal's. Glassy ones have 0.15 to 0.4 of it, and some lie between.", "The hybrid's gaps of these glasses can miss those of real films by about 2 eV either way. Silica's is 9.9 eV against a measured 8.9 (Afanas'ev and Stesmans, 2000), and MgO's barriers on GaN are 2.3 eV for holes and 0.1 for electrons, against a measured 1.2 and 2.8 (Supardan and colleagues, 2019)."], "quench_ps": 13.8, "partly_crystallised": false, "strongest_bragg_peak_of_the_cations": 0.178, "barriers_ev": {"electrons": 1.658, "holes": 0.569}, "r2scan_gap_at_one_k_point_ev": 1.821, "largest_force_left_ev_angstrom": 0.045, "structure_from_learned_potential": {"lattice_angstrom": [[9.567, 5.524, 0.0], [-9.567, 5.524, 0.0], [0.0, 0.0, 45.161]], "sites_fractional": [["Ga", 0.0053, 0.5053, 0.6206], ["Ga", 0.1778, 0.8354, 0.6231], ["Ga", 0.0013, 0.9996, 0.6197], ["Ga", 0.1666, 0.3325, 0.6186], ["Ga", 0.3409, 0.668, 0.6275], ["Ga", 0.3403, 0.1791, 0.6181], ["Ga", 0.5088, 0.5083, 0.6189], ["Ga", 0.6715, 0.8375, 0.6199], ["Ga", 0.5072, 0.0017, 0.6187], ["Ga", 0.6656, 0.3321, 0.621], ["Ga", 0.8381, 0.6725, 0.6223], ["Ga", 0.8326, 0.1664, 0.6212], ["N", 0.1767, 0.6686, 0.6085], ["N", 0.3393, 0.0069, 0.6076], ["N", 0.1679, 0.1664, 0.6058], ["N", 0.3356, 0.503, 0.6077], ["N", 0.5001, 0.8295, 0.6071], ["N", 0.5071, 0.3413, 0.6055], ["N", 0.6759, 0.6741, 0.606], ["N", 0.8369, 0.0032, 0.6063], ["N", 0.6708, 0.1714, 0.6059], ["N", 0.8344, 0.5018, 0.6085], ["N", 0.0081, 0.8332, 0.6075], ["N", 0.999, 0.3351, 0.6073], ["Ga", 0.1694, 0.6674, 0.5647], ["Ga", 0.3333, 0.0, 0.5638], ["Ga", 0.1664, 0.1662, 0.5628], ["Ga", 0.3337, 0.5019, 0.5642], ["Ga", 0.4989, 0.8311, 0.564], ["Ga", 0.5014, 0.3346, 0.5627], ["Ga", 0.6686, 0.6681, 0.5632], ["Ga", 0.8335, 0.0004, 0.5633], ["Ga", 0.6675, 0.1676, 0.5632], ["Ga", 0.8333, 0.5005, 0.5643], ["Ga", 0.0011, 0.8326, 0.5642], ["Ga", 0.9991, 0.3334, 0.5637], ["N", 0.0, 0.5, 0.5496], ["N", 0.1667, 0.8333, 0.5496], ["N", 0.0, 0.0, 0.5496], ["N", 0.1667, 0.3333, 0.5496], ["N", 0.3333, 0.6667, 0.5496], ["N", 0.3333, 0.1667, 0.5496], ["N", 0.5, 0.5, 0.5496], ["N", 0.6667, 0.8333, 0.5496], ["N", 0.5, 0.0, 0.5496], ["N", 0.6667, 0.3333, 0.5496], ["N", 0.8333, 0.6667, 0.5496], ["N", 0.8333, 0.1667, 0.5496], ["Ga", 0.0, 0.5, 0.5063], ["Ga", 0.1667, 0.8333, 0.5063], ["Ga", 0.0, 0.0, 0.5063], ["Ga", 0.1667, 0.3333, 0.5063], ["Ga", 0.3333, 0.6667, 0.5063], ["Ga", 0.3333, 0.1667, 0.5063], ["Ga", 0.5, 0.5, 0.5063], ["Ga", 0.6667, 0.8333, 0.5063], ["Ga", 0.5, 0.0, 0.5063], ["Ga", 0.6667, 0.3333, 0.5063], ["Ga", 0.8333, 0.6667, 0.5063], ["Ga", 0.8333, 0.1667, 0.5063], ["N", 0.1667, 0.6667, 0.4921], ["N", 0.3333, 1.0, 0.4921], ["N", 0.1667, 0.1667, 0.4921], ["N", 0.3333, 0.5, 0.4921], ["N", 0.5, 0.8333, 0.4921], ["N", 0.5, 0.3333, 0.4921], ["N", 0.6667, 0.6667, 0.4921], ["N", 0.8333, 1.0, 0.4921], ["N", 0.6667, 0.1667, 0.4921], ["N", 0.8333, 0.5, 0.4921], ["N", 0.0, 0.8333, 0.4921], ["N", 1.0, 0.3333, 0.4921], ["Ga", 0.1667, 0.6667, 0.4487], ["Ga", 0.3333, 1.0, 0.4487], ["Ga", 0.1667, 0.1667, 0.4487], ["Ga", 0.3333, 0.5, 0.4487], ["Ga", 0.5, 0.8333, 0.4487], ["Ga", 0.5, 0.3333, 0.4487], ["Ga", 0.6667, 0.6667, 0.4487], ["Ga", 0.8333, 1.0, 0.4487], ["Ga", 0.6667, 0.1667, 0.4487], ["Ga", 0.8333, 0.5, 0.4487], ["Ga", 0.0, 0.8333, 0.4487], ["Ga", 1.0, 0.3333, 0.4487], ["N", 0.0, 0.5, 0.4346], ["N", 0.1667, 0.8333, 0.4346], ["N", 0.0, 0.0, 0.4346], ["N", 0.1667, 0.3333, 0.4346], ["N", 0.3333, 0.6667, 0.4346], ["N", 0.3333, 0.1667, 0.4346], ["N", 0.5, 0.5, 0.4346], ["N", 0.6667, 0.8333, 0.4346], ["N", 0.5, 0.0, 0.4346], ["N", 0.6667, 0.3333, 0.4346], ["N", 0.8333, 0.6667, 0.4346], ["N", 0.8333, 0.1667, 0.4346], ["Ga", 0.0, 0.5, 0.3912], ["Ga", 0.1667, 0.8333, 0.3912], ["Ga", 0.0, 0.0, 0.3912], ["Ga", 0.1667, 0.3333, 0.3912], ["Ga", 0.3333, 0.6667, 0.3912], ["Ga", 0.3333, 0.1667, 0.3912], ["Ga", 0.5, 0.5, 0.3912], ["Ga", 0.6667, 0.8333, 0.3912], ["Ga", 0.5, 0.0, 0.3912], ["Ga", 0.6667, 0.3333, 0.3912], ["Ga", 0.8333, 0.6667, 0.3912], ["Ga", 0.8333, 0.1667, 0.3912], ["N", 0.1667, 0.6667, 0.3771], ["N", 0.3333, 1.0, 0.3771], ["N", 0.1667, 0.1667, 0.3771], ["N", 0.3333, 0.5, 0.3771], ["N", 0.5, 0.8333, 0.3771], ["N", 0.5, 0.3333, 0.3771], ["N", 0.6667, 0.6667, 0.3771], ["N", 0.8333, 1.0, 0.3771], ["N", 0.6667, 0.1667, 0.3771], ["N", 0.8333, 0.5, 0.3771], ["N", 0.0, 0.8333, 0.3771], ["N", 1.0, 0.3333, 0.3771], ["H", 0.3333, 1.0, 0.3545], ["H", 0.1667, 0.1667, 0.3545], ["H", 0.3333, 0.5, 0.3545], ["H", 0.5, 0.8333, 0.3545], ["H", 0.6667, 0.6667, 0.3545], ["H", 0.6667, 0.1667, 0.3545], ["H", 0.8333, 0.5, 0.3545], ["H", 0.0, 0.8333, 0.3545], ["H", 1.0, 0.3333, 0.3545], ["Ga", 0.0039, 0.5096, 0.9987], ["Ga", 0.1688, 0.8366, 0.0017], ["Ga", 0.9939, 0.9959, 0.0002], ["Ga", 0.1659, 0.3357, 0.9997], ["Ga", 0.3279, 0.6636, 0.0024], ["Ga", 0.3328, 0.1671, 0.0003], ["Ga", 0.5017, 0.4945, 0.0028], ["Ga", 0.6576, 0.8222, 0.9995], ["Ga", 0.5, 0.0008, 0.0017], ["Ga", 0.6622, 0.3315, 0.0012], ["Ga", 0.8334, 0.669, 0.0], ["Ga", 0.8287, 0.1677, 0.9971], ["N", 0.1651, 0.6689, 0.0161], ["N", 0.3346, 0.0017, 0.0156], ["N", 0.1619, 0.1653, 0.0135], ["N", 0.3341, 0.499, 0.0146], ["N", 0.4973, 0.8325, 0.0142], ["N", 0.4976, 0.3285, 0.0164], ["N", 0.6673, 0.6649, 0.0154], ["N", 0.8252, 0.9973, 0.012], ["N", 0.6661, 0.1667, 0.0145], ["N", 0.8317, 0.5001, 0.0131], ["N", 0.0002, 0.8337, 0.0145], ["N", 0.9965, 0.3358, 0.0122], ["Ga", 0.166, 0.6667, 0.0584], ["Ga", 0.3337, 0.0005, 0.0582], ["Ga", 0.1663, 0.1665, 0.0571], ["Ga", 0.3332, 0.4994, 0.0578], ["Ga", 0.5, 0.8334, 0.0577], ["Ga", 0.4997, 0.3322, 0.0586], ["Ga", 0.6673, 0.6669, 0.058], ["Ga", 0.832, 0.0, 0.0565], ["Ga", 0.6672, 0.1668, 0.0576], ["Ga", 0.8336, 0.5003, 0.057], ["Ga", 0.0001, 0.8334, 0.0577], ["Ga", 0.9991, 0.3337, 0.0564], ["N", 0.0, 0.5, 0.0717], ["N", 0.1667, 0.8333, 0.0717], ["N", 0.0, 0.0, 0.0717], ["N", 0.1667, 0.3333, 0.0717], ["N", 0.3333, 0.6667, 0.0717], ["N", 0.3333, 0.1667, 0.0717], ["N", 0.5, 0.5, 0.0717], ["N", 0.6667, 0.8333, 0.0717], ["N", 0.5, 0.0, 0.0717], ["N", 0.6667, 0.3333, 0.0717], ["N", 0.8333, 0.6667, 0.0717], ["N", 0.8333, 0.1667, 0.0717], ["Ga", 0.0, 0.5, 0.115], ["Ga", 0.1667, 0.8333, 0.115], ["Ga", 0.0, 0.0, 0.115], ["Ga", 0.1667, 0.3333, 0.115], ["Ga", 0.3333, 0.6667, 0.115], ["Ga", 0.3333, 0.1667, 0.115], ["Ga", 0.5, 0.5, 0.115], ["Ga", 0.6667, 0.8333, 0.115], ["Ga", 0.5, 0.0, 0.115], ["Ga", 0.6667, 0.3333, 0.115], ["Ga", 0.8333, 0.6667, 0.115], ["Ga", 0.8333, 0.1667, 0.115], ["N", 0.1667, 0.6667, 0.1292], ["N", 0.3333, 1.0, 0.1292], ["N", 0.1667, 0.1667, 0.1292], ["N", 0.3333, 0.5, 0.1292], ["N", 0.5, 0.8333, 0.1292], ["N", 0.5, 0.3333, 0.1292], ["N", 0.6667, 0.6667, 0.1292], ["N", 0.8333, 1.0, 0.1292], ["N", 0.6667, 0.1667, 0.1292], ["N", 0.8333, 0.5, 0.1292], ["N", 0.0, 0.8333, 0.1292], ["N", 1.0, 0.3333, 0.1292], ["Ga", 0.1667, 0.6667, 0.1725], ["Ga", 0.3333, 1.0, 0.1725], ["Ga", 0.1667, 0.1667, 0.1725], ["Ga", 0.3333, 0.5, 0.1725], ["Ga", 0.5, 0.8333, 0.1725], ["Ga", 0.5, 0.3333, 0.1725], ["Ga", 0.6667, 0.6667, 0.1725], ["Ga", 0.8333, 1.0, 0.1725], ["Ga", 0.6667, 0.1667, 0.1725], ["Ga", 0.8333, 0.5, 0.1725], ["Ga", 0.0, 0.8333, 0.1725], ["Ga", 1.0, 0.3333, 0.1725], ["N", 0.0, 0.5, 0.1867], ["N", 0.1667, 0.8333, 0.1867], ["N", 0.0, 0.0, 0.1867], ["N", 0.1667, 0.3333, 0.1867], ["N", 0.3333, 0.6667, 0.1867], ["N", 0.3333, 0.1667, 0.1867], ["N", 0.5, 0.5, 0.1867], ["N", 0.6667, 0.8333, 0.1867], ["N", 0.5, 0.0, 0.1867], ["N", 0.6667, 0.3333, 0.1867], ["N", 0.8333, 0.6667, 0.1867], ["N", 0.8333, 0.1667, 0.1867], ["Ga", 0.0, 0.5, 0.23], ["Ga", 0.1667, 0.8333, 0.23], ["Ga", 0.0, 0.0, 0.23], ["Ga", 0.1667, 0.3333, 0.23], ["Ga", 0.3333, 0.6667, 0.23], ["Ga", 0.3333, 0.1667, 0.23], ["Ga", 0.5, 0.5, 0.23], ["Ga", 0.6667, 0.8333, 0.23], ["Ga", 0.5, 0.0, 0.23], ["Ga", 0.6667, 0.3333, 0.23], ["Ga", 0.8333, 0.6667, 0.23], ["Ga", 0.8333, 0.1667, 0.23], ["N", 0.1667, 0.6667, 0.2442], ["N", 0.3333, 1.0, 0.2442], ["N", 0.1667, 0.1667, 0.2442], ["N", 0.3333, 0.5, 0.2442], ["N", 0.5, 0.8333, 0.2442], ["N", 0.5, 0.3333, 0.2442], ["N", 0.6667, 0.6667, 0.2442], ["N", 0.8333, 1.0, 0.2442], ["N", 0.6667, 0.1667, 0.2442], ["N", 0.8333, 0.5, 0.2442], ["N", 0.0, 0.8333, 0.2442], ["N", 1.0, 0.3333, 0.2442], ["H", 0.3333, 1.0, 0.2668], ["H", 0.1667, 0.1667, 0.2668], ["H", 0.3333, 0.5, 0.2668], ["H", 0.5, 0.8333, 0.2668], ["H", 0.6667, 0.6667, 0.2668], ["H", 0.6667, 0.1667, 0.2668], ["H", 0.8333, 0.5, 0.2668], ["H", 0.0, 0.8333, 0.2668], ["H", 1.0, 0.3333, 0.2668], ["Lu", 0.2335, 0.8576, 0.8815], ["Lu", 0.3562, 0.2553, 0.8054], ["O", 0.4849, 0.3302, 0.9119], ["O", 0.9958, 0.8732, 0.7814], ["O", 0.5824, 0.9489, 0.8278], ["O", 0.8209, 0.1483, 0.6622], ["Be", 0.2609, 0.7903, 0.8157], ["O", 0.3582, 0.2153, 0.6597], ["O", 0.4211, 0.6313, 0.8213], ["O", 0.5181, 0.4698, 0.9627], ["Be", 0.3316, 0.4072, 0.754], ["N", 0.5216, 0.5187, 0.8649], ["O", 0.8328, 0.6721, 0.664], ["O", 0.6773, 0.8445, 0.662], ["O", 0.1172, 0.7709, 0.8116], ["O", 0.026, 0.5704, 0.959], ["O", 0.6569, 0.7415, 0.7863], ["Lu", 0.8, 0.6804, 0.7701], ["Lu", 0.5953, 0.041, 0.8708], ["Be", 0.3057, 0.5958, 0.7907], ["O", 0.6381, 0.9847, 0.7699], ["O", 0.0982, 0.2697, 0.9036], ["O", 0.5854, 0.6582, 0.7076], ["Lu", 0.3374, 0.4299, 0.6826], ["Be", 0.3477, 0.0132, 0.9569], ["O", 0.78, 0.5129, 0.8894], ["N", 0.2246, 0.2559, 0.769], ["Be", 0.5179, 0.2103, 0.9043], ["O", 0.3567, 0.7786, 0.7911], ["Be", 0.4865, 0.3205, 0.9483], ["O", 0.425, 0.1109, 0.7019], ["Be", 0.8785, 0.8289, 0.9441], ["O", 0.6411, 0.9741, 0.7083], ["O", 0.8875, 0.4265, 0.8486], ["Be", 0.5733, 0.5211, 0.7189], ["Lu", 0.0786, 0.2847, 0.7989], ["O", 0.5233, 0.5403, 0.659], ["O", 0.4192, 0.3954, 0.7246], ["O", 0.0263, 0.7977, 0.872], ["Lu", 0.5963, 0.1244, 0.7966], ["Be", 0.4475, 0.7935, 0.8244], ["Lu", 0.7758, 0.9757, 0.8093], ["Lu", 0.8826, 0.2229, 0.9123], ["O", 0.6389, 0.3177, 0.663], ["Lu", 0.0361, 0.0534, 0.7489], ["O", 0.5544, 0.227, 0.8389], ["Lu", 0.4126, 0.9015, 0.6915], ["O", 0.8831, 0.5245, 0.7659], ["Be", 0.8422, 0.2707, 0.8431], ["Be", 0.3121, 0.7925, 0.7583], ["Be", 0.6823, 0.0066, 0.673], ["O", 0.0027, 0.0844, 0.829], ["O", 0.0036, 0.9857, 0.6603], ["Be", 0.1084, 0.8265, 0.7799], ["O", 0.9785, 0.9767, 0.959], ["O", 0.8148, 0.1671, 0.8682], ["Lu", 0.8105, 0.491, 0.6857], ["N", 0.1715, 0.7903, 0.7523], ["Be", 0.5246, 0.5972, 0.9474], ["O", 0.497, 0.014, 0.9585], ["Be", 0.4104, 0.14, 0.8547], ["Be", 0.4741, 0.4636, 0.8984], ["Be", 0.1806, 0.7081, 0.9494], ["Be", 0.4885, 0.2141, 0.6736], ["Lu", 0.1426, 0.179, 0.8639], ["O", 0.9665, 0.1471, 0.7154], ["O", 0.8324, 0.6311, 0.8168], ["Be", 0.3999, 0.5036, 0.842], ["O", 0.838, 0.6855, 0.9589], ["Lu", 0.6614, 0.7411, 0.8827], ["O", 0.2917, 0.6556, 0.9623], ["Be", 0.0843, 0.6796, 0.676], ["Lu", 0.973, 0.5415, 0.8088], ["Lu", 0.6663, 0.4692, 0.8441], ["Lu", 0.0758, 0.5501, 0.7424], ["Be", 0.0897, 0.8008, 0.7244], ["O", 0.6721, 0.2505, 0.7552], ["N", 0.3464, 0.1604, 0.9584], ["O", 0.1935, 0.4839, 0.7114], ["O", 0.242, 0.7259, 0.9147], ["Lu", 0.9967, 0.3071, 0.6863], ["O", 0.848, 0.8233, 0.9105], ["Lu", 0.7848, 0.1348, 0.7389], ["O", 0.0121, 0.66, 0.707], ["O", 0.6845, 0.4756, 0.7267], ["Lu", 0.8418, 0.8427, 0.6899], ["O", 0.2156, 0.8606, 0.9611], ["Be", 0.7824, 0.4021, 0.7448], ["O", 0.5482, 0.0055, 0.658], ["O", 0.4165, 0.072, 0.8849], ["Lu", 0.1566, 0.1483, 0.9383], ["O", 0.8196, 0.2239, 0.8111], ["O", 0.6464, 0.1893, 0.912], ["O", 0.7904, 0.1714, 0.9568], ["O", 0.1202, 0.027, 0.899], ["O", 0.4165, 0.1301, 0.7798], ["O", 0.779, 0.8369, 0.8448], ["O", 0.2712, 0.1062, 0.8423], ["O", 0.4021, 0.5616, 0.7676], ["Lu", 0.4668, 0.8014, 0.9338], ["Lu", 0.968, 0.8482, 0.8309], ["Be", 0.5457, 0.6897, 0.6737], ["O", 0.1624, 0.333, 0.959], ["Be", 0.9893, 0.8808, 0.8947], ["N", 0.4373, 0.5764, 0.9175], ["O", 0.8784, 0.3714, 0.7197], ["O", 0.2581, 0.3575, 0.8344], ["O", 0.1552, 0.3151, 0.6592], ["O", 0.9548, 0.4346, 0.9077], ["Be", 0.517, 0.5975, 0.7953], ["Be", 0.3095, 0.6335, 0.7038], ["Be", 0.8851, 0.4673, 0.881], ["O", 0.81, 0.8388, 0.7372], ["Lu", 0.8246, 0.5061, 0.9356], ["O", 0.5995, 0.7541, 0.9608], ["O", 0.004, 0.5204, 0.6624], ["O", 0.3311, 0.8121, 0.8459], ["N", 0.2036, 0.8359, 0.6656], ["N", 0.38, 0.6728, 0.671], ["Be", 0.6454, 0.1699, 0.9475], ["O", 0.6504, 0.3206, 0.9593], ["O", 0.5382, 0.4622, 0.8018], ["Lu", 0.4819, 0.2398, 0.7404], ["O", 0.5887, 0.8821, 0.8953], ["Lu", 0.5867, 0.7941, 0.7449], ["N", 0.1301, 0.5018, 0.7874], ["Lu", 0.2063, 0.4894, 0.9259], ["Lu", 0.1914, 0.0193, 0.6782], ["O", 0.0733, 0.9281, 0.7158], ["O", 0.915, 0.114, 0.7735], ["O", 0.3683, 0.7507, 0.7292]]}, "structure_after_r2scan": {"lattice_angstrom": [[9.567, 5.524, 0.0], [-9.567, 5.524, 0.0], [0.0, 0.0, 45.161]], "sites_fractional": [["Ga", 0.0019, 0.5034, 0.6214], ["Ga", 0.1747, 0.8332, 0.6234], ["Ga", 0.0048, 0.0012, 0.6195], ["Ga", 0.1657, 0.333, 0.6179], ["Ga", 0.3379, 0.6671, 0.6272], ["Ga", 0.3391, 0.1777, 0.6184], ["Ga", 0.5081, 0.5081, 0.6187], ["Ga", 0.6696, 0.8355, 0.6202], ["Ga", 0.5061, 0.001, 0.6192], ["Ga", 0.6664, 0.3334, 0.6218], ["Ga", 0.8373, 0.6744, 0.6229], ["Ga", 0.8318, 0.1643, 0.6215], ["N", 0.173, 0.6666, 0.6083], ["N", 0.3381, 0.0058, 0.6078], ["N", 0.1694, 0.1681, 0.6052], ["N", 0.3353, 0.5027, 0.6072], ["N", 0.5, 0.8304, 0.6069], ["N", 0.5068, 0.3403, 0.6058], ["N", 0.675, 0.6737, 0.6059], ["N", 0.8369, 0.0017, 0.6066], ["N", 0.6706, 0.1715, 0.6064], ["N", 0.8329, 0.503, 0.6086], ["N", 0.0069, 0.8331, 0.6073], ["N", 0.9967, 0.334, 0.6073], ["Ga", 0.1688, 0.667, 0.5649], ["Ga", 0.3332, 0.9998, 0.5641], ["Ga", 0.1667, 0.1665, 0.5627], ["Ga", 0.3338, 0.5021, 0.5641], ["Ga", 0.4989, 0.8313, 0.5641], ["Ga", 0.5015, 0.3346, 0.563], ["Ga", 0.6688, 0.6683, 0.5633], ["Ga", 0.8335, 0.0001, 0.5636], ["Ga", 0.6675, 0.1678, 0.5636], ["Ga", 0.833, 0.5007, 0.5647], ["Ga", 0.0009, 0.8323, 0.5643], ["Ga", 0.9986, 0.3334, 0.5638], ["N", 0.0, 0.5, 0.5496], ["N", 0.1667, 0.8333, 0.5496], ["N", 0.0, 0.0, 0.5496], ["N", 0.1667, 0.3333, 0.5496], ["N", 0.3333, 0.6667, 0.5496], ["N", 0.3333, 0.1667, 0.5496], ["N", 0.5, 0.5, 0.5496], ["N", 0.6667, 0.8333, 0.5496], ["N", 0.5, 0.0, 0.5496], ["N", 0.6667, 0.3333, 0.5496], ["N", 0.8333, 0.6667, 0.5496], ["N", 0.8333, 0.1667, 0.5496], ["Ga", 0.0, 0.5, 0.5063], ["Ga", 0.1667, 0.8333, 0.5063], ["Ga", 0.0, 0.0, 0.5063], ["Ga", 0.1667, 0.3333, 0.5063], ["Ga", 0.3333, 0.6667, 0.5063], ["Ga", 0.3333, 0.1667, 0.5063], ["Ga", 0.5, 0.5, 0.5063], ["Ga", 0.6667, 0.8333, 0.5063], ["Ga", 0.5, 0.0, 0.5063], ["Ga", 0.6667, 0.3333, 0.5063], ["Ga", 0.8333, 0.6667, 0.5063], ["Ga", 0.8333, 0.1667, 0.5063], ["N", 0.1667, 0.6667, 0.4921], ["N", 0.3333, 1.0, 0.4921], ["N", 0.1667, 0.1667, 0.4921], ["N", 0.3333, 0.5, 0.4921], ["N", 0.5, 0.8333, 0.4921], ["N", 0.5, 0.3333, 0.4921], ["N", 0.6667, 0.6667, 0.4921], ["N", 0.8333, 1.0, 0.4921], ["N", 0.6667, 0.1667, 0.4921], ["N", 0.8333, 0.5, 0.4921], ["N", 0.0, 0.8333, 0.4921], ["N", 1.0, 0.3333, 0.4921], ["Ga", 0.1667, 0.6667, 0.4487], ["Ga", 0.3333, 1.0, 0.4487], ["Ga", 0.1667, 0.1667, 0.4487], ["Ga", 0.3333, 0.5, 0.4487], ["Ga", 0.5, 0.8333, 0.4487], ["Ga", 0.5, 0.3333, 0.4487], ["Ga", 0.6667, 0.6667, 0.4487], ["Ga", 0.8333, 1.0, 0.4487], ["Ga", 0.6667, 0.1667, 0.4487], ["Ga", 0.8333, 0.5, 0.4487], ["Ga", 0.0, 0.8333, 0.4487], ["Ga", 1.0, 0.3333, 0.4487], ["N", 0.0, 0.5, 0.4346], ["N", 0.1667, 0.8333, 0.4346], ["N", 0.0, 0.0, 0.4346], ["N", 0.1667, 0.3333, 0.4346], ["N", 0.3333, 0.6667, 0.4346], ["N", 0.3333, 0.1667, 0.4346], ["N", 0.5, 0.5, 0.4346], ["N", 0.6667, 0.8333, 0.4346], ["N", 0.5, 0.0, 0.4346], ["N", 0.6667, 0.3333, 0.4346], ["N", 0.8333, 0.6667, 0.4346], ["N", 0.8333, 0.1667, 0.4346], ["Ga", 0.0, 0.5, 0.3912], ["Ga", 0.1667, 0.8333, 0.3912], ["Ga", 0.0, 0.0, 0.3912], ["Ga", 0.1667, 0.3333, 0.3912], ["Ga", 0.3333, 0.6667, 0.3912], ["Ga", 0.3333, 0.1667, 0.3912], ["Ga", 0.5, 0.5, 0.3912], ["Ga", 0.6667, 0.8333, 0.3912], ["Ga", 0.5, 0.0, 0.3912], ["Ga", 0.6667, 0.3333, 0.3912], ["Ga", 0.8333, 0.6667, 0.3912], ["Ga", 0.8333, 0.1667, 0.3912], ["N", 0.1667, 0.6667, 0.3771], ["N", 0.3333, 1.0, 0.3771], ["N", 0.1667, 0.1667, 0.3771], ["N", 0.3333, 0.5, 0.3771], ["N", 0.5, 0.8333, 0.3771], ["N", 0.5, 0.3333, 0.3771], ["N", 0.6667, 0.6667, 0.3771], ["N", 0.8333, 1.0, 0.3771], ["N", 0.6667, 0.1667, 0.3771], ["N", 0.8333, 0.5, 0.3771], ["N", 0.0, 0.8333, 0.3771], ["N", 1.0, 0.3333, 0.3771], ["H", 0.3333, 1.0, 0.3545], ["H", 0.1667, 0.1667, 0.3545], ["H", 0.3333, 0.5, 0.3545], ["H", 0.5, 0.8333, 0.3545], ["H", 0.6667, 0.6667, 0.3545], ["H", 0.6667, 0.1667, 0.3545], ["H", 0.8333, 0.5, 0.3545], ["H", 0.0, 0.8333, 0.3545], ["H", 1.0, 0.3333, 0.3545], ["Ga", 0.0025, 0.5084, 0.9987], ["Ga", 0.1675, 0.8342, 0.0015], ["Ga", 0.9919, 0.9935, 0.9999], ["Ga", 0.1643, 0.3334, 0.9993], ["Ga", 0.3259, 0.6611, 0.0019], ["Ga", 0.331, 0.165, 0.0001], ["Ga", 0.5004, 0.4931, 0.0026], ["Ga", 0.6557, 0.8199, 0.9992], ["Ga", 0.4992, 0.999, 0.0016], ["Ga", 0.6606, 0.3293, 0.0014], ["Ga", 0.8318, 0.6671, 0.9998], ["Ga", 0.8278, 0.1661, 0.9972], ["N", 0.1642, 0.6673, 0.0161], ["N", 0.3337, 0.9999, 0.0156], ["N", 0.16, 0.1631, 0.0134], ["N", 0.3326, 0.497, 0.0144], ["N", 0.4955, 0.8303, 0.014], ["N", 0.4962, 0.3269, 0.0164], ["N", 0.666, 0.6633, 0.0154], ["N", 0.8238, 0.9953, 0.0121], ["N", 0.6652, 0.1649, 0.0146], ["N", 0.8302, 0.4985, 0.0132], ["N", 0.999, 0.8318, 0.0144], ["N", 0.9957, 0.3346, 0.0122], ["Ga", 0.166, 0.6667, 0.0583], ["Ga", 0.3336, 0.0004, 0.058], ["Ga", 0.166, 0.1663, 0.057], ["Ga", 0.3329, 0.4992, 0.0576], ["Ga", 0.4997, 0.8332, 0.0575], ["Ga", 0.4995, 0.3321, 0.0585], ["Ga", 0.6672, 0.6667, 0.0579], ["Ga", 0.8317, 0.9997, 0.0564], ["Ga", 0.6669, 0.1666, 0.0576], ["Ga", 0.8334, 0.5002, 0.0569], ["Ga", 0.0, 0.8332, 0.0575], ["Ga", 0.999, 0.3336, 0.0563], ["N", 0.0, 0.5, 0.0717], ["N", 0.1667, 0.8333, 0.0717], ["N", 0.0, 0.0, 0.0717], ["N", 0.1667, 0.3333, 0.0717], ["N", 0.3333, 0.6667, 0.0717], ["N", 0.3333, 0.1667, 0.0717], ["N", 0.5, 0.5, 0.0717], ["N", 0.6667, 0.8333, 0.0717], ["N", 0.5, 0.0, 0.0717], ["N", 0.6667, 0.3333, 0.0717], ["N", 0.8333, 0.6667, 0.0717], ["N", 0.8333, 0.1667, 0.0717], ["Ga", 0.0, 0.5, 0.115], ["Ga", 0.1667, 0.8333, 0.115], ["Ga", 0.0, 0.0, 0.115], ["Ga", 0.1667, 0.3333, 0.115], ["Ga", 0.3333, 0.6667, 0.115], ["Ga", 0.3333, 0.1667, 0.115], ["Ga", 0.5, 0.5, 0.115], ["Ga", 0.6667, 0.8333, 0.115], ["Ga", 0.5, 0.0, 0.115], ["Ga", 0.6667, 0.3333, 0.115], ["Ga", 0.8333, 0.6667, 0.115], ["Ga", 0.8333, 0.1667, 0.115], ["N", 0.1667, 0.6667, 0.1292], ["N", 0.3333, 1.0, 0.1292], ["N", 0.1667, 0.1667, 0.1292], ["N", 0.3333, 0.5, 0.1292], ["N", 0.5, 0.8333, 0.1292], ["N", 0.5, 0.3333, 0.1292], ["N", 0.6667, 0.6667, 0.1292], ["N", 0.8333, 1.0, 0.1292], ["N", 0.6667, 0.1667, 0.1292], ["N", 0.8333, 0.5, 0.1292], ["N", 0.0, 0.8333, 0.1292], ["N", 1.0, 0.3333, 0.1292], ["Ga", 0.1667, 0.6667, 0.1725], ["Ga", 0.3333, 1.0, 0.1725], ["Ga", 0.1667, 0.1667, 0.1725], ["Ga", 0.3333, 0.5, 0.1725], ["Ga", 0.5, 0.8333, 0.1725], ["Ga", 0.5, 0.3333, 0.1725], ["Ga", 0.6667, 0.6667, 0.1725], ["Ga", 0.8333, 1.0, 0.1725], ["Ga", 0.6667, 0.1667, 0.1725], ["Ga", 0.8333, 0.5, 0.1725], ["Ga", 0.0, 0.8333, 0.1725], ["Ga", 1.0, 0.3333, 0.1725], ["N", 0.0, 0.5, 0.1867], ["N", 0.1667, 0.8333, 0.1867], ["N", 0.0, 0.0, 0.1867], ["N", 0.1667, 0.3333, 0.1867], ["N", 0.3333, 0.6667, 0.1867], ["N", 0.3333, 0.1667, 0.1867], ["N", 0.5, 0.5, 0.1867], ["N", 0.6667, 0.8333, 0.1867], ["N", 0.5, 0.0, 0.1867], ["N", 0.6667, 0.3333, 0.1867], ["N", 0.8333, 0.6667, 0.1867], ["N", 0.8333, 0.1667, 0.1867], ["Ga", 0.0, 0.5, 0.23], ["Ga", 0.1667, 0.8333, 0.23], ["Ga", 0.0, 0.0, 0.23], ["Ga", 0.1667, 0.3333, 0.23], ["Ga", 0.3333, 0.6667, 0.23], ["Ga", 0.3333, 0.1667, 0.23], ["Ga", 0.5, 0.5, 0.23], ["Ga", 0.6667, 0.8333, 0.23], ["Ga", 0.5, 0.0, 0.23], ["Ga", 0.6667, 0.3333, 0.23], ["Ga", 0.8333, 0.6667, 0.23], ["Ga", 0.8333, 0.1667, 0.23], ["N", 0.1667, 0.6667, 0.2442], ["N", 0.3333, 1.0, 0.2442], ["N", 0.1667, 0.1667, 0.2442], ["N", 0.3333, 0.5, 0.2442], ["N", 0.5, 0.8333, 0.2442], ["N", 0.5, 0.3333, 0.2442], ["N", 0.6667, 0.6667, 0.2442], ["N", 0.8333, 1.0, 0.2442], ["N", 0.6667, 0.1667, 0.2442], ["N", 0.8333, 0.5, 0.2442], ["N", 0.0, 0.8333, 0.2442], ["N", 1.0, 0.3333, 0.2442], ["H", 0.3333, 1.0, 0.2668], ["H", 0.1667, 0.1667, 0.2668], ["H", 0.3333, 0.5, 0.2668], ["H", 0.5, 0.8333, 0.2668], ["H", 0.6667, 0.6667, 0.2668], ["H", 0.6667, 0.1667, 0.2668], ["H", 0.8333, 0.5, 0.2668], ["H", 0.0, 0.8333, 0.2668], ["H", 1.0, 0.3333, 0.2668], ["Lu", 0.2297, 0.8574, 0.8816], ["Lu", 0.3528, 0.2513, 0.8049], ["O", 0.4846, 0.3256, 0.9126], ["O", 0.9793, 0.8523, 0.7798], ["O", 0.5833, 0.943, 0.8276], ["O", 0.8184, 0.1388, 0.6625], ["Be", 0.2542, 0.7828, 0.8156], ["O", 0.3598, 0.2148, 0.6602], ["O", 0.4149, 0.6227, 0.8215], ["O", 0.5145, 0.4664, 0.9627], ["Be", 0.3156, 0.3932, 0.7535], ["N", 0.5098, 0.5027, 0.8647], ["O", 0.8344, 0.6844, 0.6645], ["O", 0.6702, 0.8376, 0.6621], ["O", 0.1088, 0.7577, 0.811], ["O", 0.0225, 0.571, 0.9595], ["O", 0.6516, 0.7313, 0.7867], ["Lu", 0.7812, 0.6508, 0.768], ["Lu", 0.5942, 0.0374, 0.8704], ["Be", 0.3035, 0.5853, 0.7912], ["O", 0.6309, 0.9732, 0.77], ["O", 0.096, 0.2619, 0.9029], ["O", 0.503, 0.6207, 0.7084], ["Lu", 0.337, 0.4059, 0.6814], ["Be", 0.3463, 0.0094, 0.9571], ["O", 0.7787, 0.5072, 0.8897], ["N", 0.2108, 0.244, 0.77], ["Be", 0.5181, 0.2065, 0.905], ["O", 0.3535, 0.7728, 0.7915], ["Be", 0.4832, 0.3167, 0.9486], ["O", 0.4264, 0.1083, 0.702], ["Be", 0.874, 0.8241, 0.9438], ["O", 0.6368, 0.9594, 0.7079], ["O", 0.9057, 0.4337, 0.8507], ["Be", 0.5404, 0.5112, 0.7212], ["Lu", 0.0669, 0.2752, 0.7996], ["O", 0.5218, 0.5388, 0.6587], ["O", 0.3996, 0.3689, 0.7257], ["O", 0.02, 0.7869, 0.8717], ["Lu", 0.6027, 0.1229, 0.7968], ["Be", 0.4419, 0.7885, 0.8241], ["Lu", 0.7628, 0.9429, 0.8088], ["Lu", 0.8793, 0.2186, 0.9118], ["O", 0.6416, 0.3222, 0.6641], ["Lu", 0.0396, 0.0445, 0.7516], ["O", 0.5606, 0.2188, 0.8399], ["Lu", 0.3996, 0.8775, 0.6903], ["O", 0.888, 0.5175, 0.7633], ["Be", 0.8464, 0.2785, 0.8432], ["Be", 0.3113, 0.793, 0.759], ["Be", 0.6731, 0.0009, 0.6731], ["O", 0.991, 0.0599, 0.8292], ["O", 0.023, 0.9994, 0.6596], ["Be", 0.0975, 0.8122, 0.7795], ["O", 0.975, 0.9723, 0.9587], ["O", 0.8132, 0.1667, 0.8668], ["Lu", 0.8023, 0.5084, 0.6879], ["N", 0.1739, 0.7941, 0.752], ["Be", 0.5208, 0.5934, 0.9473], ["O", 0.4958, 0.0115, 0.9585], ["Be", 0.4143, 0.1378, 0.8551], ["Be", 0.4667, 0.4532, 0.8985], ["Be", 0.1779, 0.7034, 0.9492], ["Be", 0.4913, 0.2096, 0.674], ["Lu", 0.1349, 0.1641, 0.863], ["O", 0.9526, 0.1083, 0.7137], ["O", 0.8233, 0.6092, 0.8153], ["Be", 0.3891, 0.493, 0.8424], ["O", 0.8327, 0.6812, 0.9588], ["Lu", 0.6502, 0.7282, 0.8834], ["O", 0.2875, 0.6487, 0.9619], ["Be", 0.0796, 0.6703, 0.6763], ["Lu", 0.9647, 0.52, 0.8074], ["Lu", 0.662, 0.4603, 0.8449], ["Lu", 0.0976, 0.5511, 0.7409], ["Be", 0.0825, 0.7933, 0.7251], ["O", 0.6811, 0.2417, 0.7542], ["N", 0.3442, 0.1564, 0.9584], ["O", 0.2051, 0.4673, 0.7115], ["O", 0.2398, 0.7244, 0.9145], ["Lu", 0.9966, 0.2933, 0.6875], ["O", 0.8439, 0.8173, 0.9102], ["Lu", 0.7798, 0.1145, 0.7386], ["O", 0.0117, 0.6517, 0.7076], ["O", 0.6654, 0.4873, 0.7268], ["Lu", 0.8538, 0.8804, 0.6904], ["O", 0.2153, 0.857, 0.9611], ["Be", 0.8144, 0.3781, 0.7475], ["O", 0.5423, 0.0064, 0.6588], ["O", 0.4165, 0.0694, 0.8855], ["Lu", 0.1534, 0.1423, 0.9376], ["O", 0.831, 0.2551, 0.8095], ["O", 0.6476, 0.187, 0.9123], ["O", 0.7896, 0.1683, 0.9569], ["O", 0.1184, 0.0151, 0.8989], ["O", 0.4292, 0.1387, 0.7796], ["O", 0.765, 0.81, 0.8447], ["O", 0.2766, 0.1062, 0.8424], ["O", 0.3985, 0.5491, 0.7678], ["Lu", 0.4625, 0.7977, 0.9334], ["Lu", 0.955, 0.8238, 0.8302], ["Be", 0.5307, 0.6819, 0.6725], ["O", 0.1597, 0.3276, 0.9587], ["Be", 0.9843, 0.8703, 0.8943], ["N", 0.4357, 0.573, 0.9171], ["O", 0.8989, 0.3546, 0.7227], ["O", 0.2455, 0.3474, 0.8343], ["O", 0.1523, 0.3153, 0.6581], ["O", 0.956, 0.4316, 0.909], ["Be", 0.512, 0.5867, 0.7958], ["Be", 0.3405, 0.6185, 0.7054], ["Be", 0.8921, 0.4709, 0.8822], ["O", 0.7724, 0.7919, 0.7332], ["Lu", 0.8208, 0.5005, 0.9359], ["O", 0.5953, 0.7507, 0.9607], ["O", 0.993, 0.5139, 0.6628], ["O", 0.3281, 0.8111, 0.8457], ["N", 0.1969, 0.8293, 0.6657], ["N", 0.374, 0.6762, 0.6692], ["Be", 0.6451, 0.1673, 0.9478], ["O", 0.6479, 0.3158, 0.9597], ["O", 0.5358, 0.4548, 0.8016], ["Lu", 0.4955, 0.2425, 0.7396], ["O", 0.5882, 0.8789, 0.8954], ["Lu", 0.5738, 0.7795, 0.7459], ["N", 0.131, 0.4936, 0.7865], ["Lu", 0.204, 0.4828, 0.9251], ["Lu", 0.1974, 0.0148, 0.6807], ["O", 0.0611, 0.9176, 0.716], ["O", 0.9043, 0.0941, 0.774], ["O", 0.3574, 0.737, 0.7303]]}, "definitions": "The barrier for holes is the channel's valence edge less the insulator's, and that for electrons is the insulator's conduction edge less the channel's. By our own rule, the glass's valence edge passes over one filled level for every 20 anions, which in oxides usually puts it 0.2 to 0.7 eV under the highest, and with nitrogen can put it further. Its conduction edge passes over up to as many empty levels that are spread over fewer than ten atoms.", "run_times": ["r²SCAN and HSE06 on the channel's crystal (4 atoms): 11 s on 16 vCPUs (Intel Xeon).", "melt, quench and vibrations of the glass with PET-MAD, 6 runs (118 atoms): 2,245 to 2,839 s each on 4 vCPUs (AMD EPYC).", "r²SCAN relaxation of the glass in the DFT code, 6 runs (118 atoms): 145 to 430 s each on 16 vCPUs (AMD EPYC, Intel Xeon).", "levels of the glass in the DFT code, once with HSE06 and twice with dielectric-dependent PBE0, 6 runs (118 atoms): 361 to 1,123 s each on 16 vCPUs (AMD EPYC, Intel Xeon).", "melt and quench of the insulator on the channel with PET-MAD, 10 runs (299 atoms): 792 to 2,206 s each on 16 vCPUs (AMD EPYC, Intel Xeon).", "r²SCAN relaxation of the stack in the DFT code, 10 runs (389 atoms): 479 to 1,383 s each on 16 vCPUs (AMD EPYC, Intel Xeon)."]}